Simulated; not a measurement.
{"title": "Electromigration: the electrons' wind on dissolved Hf as it jumps into a vacancy of Ir", "method": "Plane-wave PAW DFT, at 570 eV with a Fermi–Dirac smearing of 0.1 eV and no spin–orbit coupling, in a cell of 64 sites at the cold lattice. r²SCAN relaxed this named jump's ends, from shaken starts, and its path, by a nudged elastic band of five images, and searched its start and top for lower electronic states. Other routes through the crystal weren't searched here. On a spline through that band, and with no further relaxation, 9 images (half of them by symmetry) gave self-consistent Hamiltonians on 5×5×5 k-points, which the program projected on s, p and d orbitals on 2×2×2. The highest energy is that of a parabola through the top three. The wind is from our own script, and not from that program. It sets each Hamiltonian into the infinite crystal, solves for the scattered waves at the Fermi level (broadened by 0.06 eV) to all orders, fills them as a current would with one relaxation time for all, and sums their work on the atom and its yielding neighbours. Between images it interpolates the Hamiltonians by a cubic, and takes more points of that wherever the force peaks. PBEsol, RPBE and LAK take the same path, scaled to each one's own volume of the crystal, and start from the same spin state. This is a jump in the bulk, whereas atoms in a thin line mostly move along its boundaries and faces. LAK's energies aren't given.", "our tests": "From cells of 64 sites to ones of 108 or 125, r²SCAN's K changed by 1 to 11% for the own atoms of Al, Cu and Mo, by 9 µΩ·cm (over half of a value near zero) for Rh's, and by 40% for Ni in NiAl. From about 100 sites to twice as many, it changed by 7% for that jump and by 4% for one of Al in CuAl2. Twice as many images changed it by 2% or less for Mn in Cu and Nb in Al3Nb, by 3 and 12 µΩ·cm (17% and nearly all, of values near zero) for Ir in IrAl and Rh in RhSi, and by 6 to 48% for Co in Cu, Rh, Ir, W and Co2Si, whose electronic state seems to switch on the way. A band of 11 images changed it by at most 5% in five crooked jumps, and twice the broadening raised Mo's by 11%. On unrelaxed jumps in PBEsol, a rough second route through the program's own linear response gave the force at the top within about 15% in Cu and Al and 35% in Mo. The single relaxation time is untested, and matters most where electrons and holes nearly cancel.", "lab check": "This method missed its lab check. Against 14 firmly measured effective charges times resistivities, nearly all in noble or simple metals, the main method had the wrong sign in 1 (sodium, whose cold cell distorted), and erred by a factor of 1.7 on average, with a wrong sign counted as tenfold. Against 14 less certain ones it had the wrong sign in 4, and the factor was 3.3. In transition metals its sign was wrong in 3 of 4. Most measurements include the direct force, and laboratories differ severalfold. We found none for Ru, Mo, Rh, Ir, W or a compound.", "host": {"formula": "Ir", "structure": "fcc", "space group": "Fm-3m (225)", "a, b and c in r²SCAN, Å": [3.846, 3.846, 3.846]}, "jump": {"sites": "from the Ir site to another", "length, Å": 2.72, "in units of a, b and c": [0.0, 0.5, 0.5]}, "result": {"about": "K is the current's work over the whole jump, divided by the jump's length, the charge e and the current density. It's negative where the atom is pushed along the electrons' flow, towards the anode, and K over the metal's resistivity is the wind's part of this jump's effective charge Z*. The field's direct force isn't in it. An element's measured Z* combines all the jumps that carry it through the crystal, and a solute's also has the flow of vacancies around it.", "the wind's coefficient K, in µΩ·cm, for a current along the jump": {"r²SCAN": 80, "PBEsol": 82, "RPBE": 82, "LAK": 79}, "K with the Fermi level 0.05 eV lower and higher, in r²SCAN": [81, 79], "direction": "As calculated, with the current along the jump, the wind pushes it against the electrons' flow in each method, and their range is 4% of their mean. K's real sign may be the opposite, since this method often had the wrong sign against the few, uncertain measurements in transition metals.", "the size of its mean force at 10 MA/cm², in r²SCAN, eV/µm": 0.08, "the highest energy over the start, with no current, eV": {"r²SCAN": 1.55, "PBEsol": 1.57, "RPBE": 1.42}, "rates": {"about": "The common logarithm of (kT/h) exp(−E/kT), per second, for this jump once the vacancy is there, with the highest energy as E. The prefactor is assumed, so it may be a power of ten or two off. In our tests, larger cells changed such barriers by up to 7%, or by up to about 2.5 powers of ten at 105 °C.", "105 °C": {"r²SCAN": -7.8, "PBEsol": -8.0, "RPBE": -6.0}, "400 °C": {"r²SCAN": 1.5, "PBEsol": 1.4, "RPBE": 2.5}}}, "along the path, in r²SCAN": {"the atom's progress along the jump at each image, Å": [0.15, 0.42, 0.72, 1.04, 1.36, 1.68, 2.0, 2.3, 2.57], "energy at each image, eV": [0.0, 0.22, 0.74, 1.3, 1.55, 1.3, 0.74, 0.22, 0.0], "K in each stretch between images, µΩ·cm": [127, 102, 64, 76, 75, 64, 102, 127], "its nearest atoms in r²SCAN, Å": {"at the start": ["3 Ir at 2.70", "1 Ir at 2.71", "2 Ir at 2.73", "4 Ir at 2.80", "1 Ir at 2.84"], "at the top": ["2 Ir at 2.54", "2 Ir at 2.55", "4 Ir at 2.99"]}, "the whole defect's resistivity, µΩ·cm per at.%": {"by our script, with Ziman's formula, along the jump": {"at the start": 5.85, "at the middle image": 6.73}}}, "series": ["The electrons' wind on dissolved Hf in conductors for wiring", "The electrons' wind on atoms that jump 2.72 Å into a vacancy of Ir"], "structures, in r²SCAN": {"crystal": {"primitive vectors, Å": [[0.0, 1.9228, 1.9228], [1.9228, 0.0, 1.9228], [1.9228, 1.9228, 0.0]], "atoms, Å": ["Ir 0 0 0"], "supercell, in primitive vectors": [[4, 0, 0], [0, 4, 0], [0, 0, 4]]}, "the jump's two sites, Å": [[0.0, 0.0, 0.0], [0.0, 1.9228, 1.9228]], "the atom and its nearest at the start, from its first site": ["Hf 0 0.108 0.108", "Ir -1.984 1.943 0.003", "Ir 1.984 1.943 0.003", "Ir 1.985 0.002 1.943", "Ir -1.984 0.003 1.943", "Ir -0.001 -1.92 1.941", "Ir 0 1.94 -1.919", "Ir 1.925 -1.921 0.005", "Ir -1.925 -1.921 0.004", "Ir -1.925 0.004 -1.921", "Ir 1.925 0.004 -1.921", "Ir 0 -1.902 -1.902", "Ir 0 0.013 3.811", "Ir 0.001 3.812 0.012", "Ir -3.847 0 0", "Ir 3.847 0 0", "Ir 0 -3.829 -0.004", "Ir 0 -0.004 -3.83"], "the atom and its nearest at the top, from its first site": ["Hf 0 0.961 0.961", "Ir 2.115 1.962 -0.038", "Ir -2.115 -0.039 1.961", "Ir 2.116 -0.039 1.962", "Ir -2.116 1.962 -0.039", "Ir -0.001 -1.876 1.9", "Ir 0 1.9 -1.875", "Ir 0 0.023 3.798", "Ir 0.001 3.798 0.023", "Ir -1.902 0.004 -1.88", "Ir 1.902 1.918 3.802", "Ir -1.902 3.803 1.918", "Ir 1.902 -1.88 0.005", "Ir -1.902 -1.88 0.005", "Ir 1.902 3.803 1.918", "Ir -1.902 1.918 3.803", "Ir 1.902 0.004 -1.88", "Ir 0.001 3.822 3.822", "Ir -0.001 -1.899 -1.899"]}, "run_times": ["r²SCAN relaxation of the perfect crystal (1 atoms): 4 s on 8 vCPUs (AMD EPYC).", "r²SCAN relaxations and nudged elastic band in the DFT code (63 atoms): 4,123 s on 16 vCPUs (Intel Xeon 6975P-C).", "r²SCAN single points along a jump, with their models in local orbitals, in the DFT code (63 atoms): 1,117 s on 16 vCPUs (Intel Xeon 6975P-C).", "PBEsol stresses of the perfect crystal, for its volume, in the DFT code (1 atoms): 7 s on 8 vCPUs (AMD EPYC).", "PBEsol single points along a jump, with their models in local orbitals, in the DFT code (63 atoms): 775 s on 16 vCPUs (Intel Xeon 6975P-C).", "RPBE stresses of the perfect crystal, for its volume, in the DFT code (1 atoms): 7 s on 8 vCPUs (AMD EPYC).", "RPBE single points along a jump, with their models in local orbitals, in the DFT code (63 atoms): 720 s on 16 vCPUs (AMD EPYC 9R45).", "LAK stresses of the perfect crystal, for its volume, in the DFT code (1 atoms): 8 s on 8 vCPUs (AMD EPYC).", "LAK single points along a jump, with their models in local orbitals, in the DFT code (63 atoms): 2,558 s on 16 vCPUs (Intel Xeon).", "r²SCAN residual resistivity in the DFT code (63 atoms): 325 s on 16 vCPUs (Intel Xeon)."]}